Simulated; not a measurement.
{"formula": "Sr2Pd3CuGe4", "space_group": "P-4m2", "property": "electron–phonon coupling and superconductivity", "method": {"name": "Harmonic phonons and their coupling to the electrons by linear response in r²SCAN, without spin–orbit coupling, and then the isotropic Eliashberg equations, with an assumed μ* of 0.13, the conventional value (arXiv:cond-mat/9604124), which we take at the phonons' root mean square energy", "program": "dft", "known_error": "In our tests on 39 superconductors it gave 0.3 to 5.5 times the measured transition temperature, and typically 1.3 times, on 20 its λ was typically 1.5 times the value inferred from experiment, and a few metals that hardly superconduct, or don't, got transitions of up to 12 K."}, "notes": ["The mesh of phonons stands for a supercell 12 Å wide. The electrons' smearing of 0.4 eV, with which the phonons were calculated, can hide a weak charge-density wave. For the sums over the Fermi surface, the phonons and their coupling were interpolated onto a much denser mesh.", "Our own script gets the gap at 0 K, which is Δ and not 2Δ, from the isotropic transition by Mitrović's fit, the coherence length from that gap, and the penetration depth from λ and the plasma energy, as means over directions for a crystal without defects."], "structure": {"cell": {"a": 4.367, "c": 10.256}, "sites": [["Sr", "2g", 0, 0.5, 0.2531], ["Pd", "1a", 0, 0, 0], ["Pd", "1b", 0.5, 0.5, 0], ["Pd", "1c", 0.5, 0.5, 0.5], ["Cu", "1d", 0, 0, 0.5], ["Ge", "2g", 0, 0.5, 0.6201], ["Ge", "2g", 0, 0.5, 0.8771]], "relaxed_in": "r²SCAN", "starting_structure": "a calculated one, made by putting other elements into a structure from the Materials Project or the Crystallography Open Database and relaxing it with the learned potential PET-OMat"}, "values": {"electron_phonon_coupling_lambda": 0.68, "lambda_by_the_element_that_moves": {"Sr": 0.08, "Pd": 0.28, "Cu": 0.07, "Ge": 0.25}, "three_lowest_branches_share_of_lambda_percent": 33, "most_strongly_coupled_share_of_the_zone_that_gives_half_of_lambda_percent": 42, "superconducting_temperature_K": 2.4, "superconducting_temperature_at_other_mu_star_K": {"0.10": 3.4, "0.16": 1.7}, "superconducting_temperature_anisotropic_K": 2.5, "superconducting_temperature_by_mcmillans_formula_K": 2.8, "superconducting_temperature_by_allen_and_dynes_formula_K": 2.8, "superconducting_gap_meV": 0.38, "gap_spread_percent": 37, "london_penetration_depth_nm": 52, "coherence_length_nm": 200, "sommerfeld_coefficient_with_phonon_enhancement_mJ_per_K2_per_mol_of_formula_units": 20, "states_of_both_spins_at_fermi_level_per_eV_per_atom": 0.5, "plasma_energy_eV": 4.9, "root_mean_square_fermi_speed_1e6_m_per_s": 0.6, "coupling_weighted_logarithmic_mean_phonon_energy_meV": 9.6, "coupling_weighted_root_mean_square_phonon_energy_meV": 13, "lambda_times_mean_square_phonon_energy_meV2": 120, "phonon_energy_below_which_half_of_lambda_lies_meV": 8.7, "highest_phonon_energy_meV": 25}, "ground_state": {"method": "r²SCAN", "program": "dft", "energy_above_hull_meV_per_atom": 8, "magnetic_order": "none"}, "notes_on_the_results": {"notes": ["The anisotropic transition temperature is from equations that let the gap vary over the Fermi surface, and follow the density of states away from the Fermi level. At a quarter of that temperature, the middle 90% of the states at the Fermi level have gaps of 0.31 to 0.45 meV, a spread of 37% of their mean.", "With an eighth of the points on the mesh for the Fermi surface, λ comes out within 1%, and the transition within 0.1 K. The full mesh's density of states is within 3% of the converged one. The phonons' own mesh wasn't refined. At q = (0, 0, 0.5), q = (0.5, 0, 0.5) and q = (0.5, 0.5, 0.5) in the reciprocal axes of the cell that is given, where a distortion would double the primitive cell, the phonons are merely interpolated, so an instability there could be missed."]}, "run_times": {"this_property": ["r²SCAN single point, 2 runs (10 atoms): 15 s (64 k-points) and 41 s (432 k-points) on 4 vCPUs (Intel Xeon).", "r²SCAN relaxation (10 atoms, 196 k-points, 5 steps): 42 s on 4 vCPUs (Intel Xeon).", "r²SCAN relaxation (10 atoms, 432 k-points, 5 steps): 10 s on 16 vCPUs (AMD EPYC).", "r²SCAN DFPT electron–phonon coupling with its ground state, Boltzmann resistivity and Eliashberg equations (10 atoms, 216 k-points, 8-point q-mesh, 4,096-point fine k- and q-mesh): 28 min on 60 vCPUs (Intel Xeon).", "Together these used 28 vCPU-hours."]}}